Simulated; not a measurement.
{"formula": "Ir3Si5", "space_group": "P2_1/c", "property": "point defect", "of": {"defect": "Sb on Si's site", "site": ["Si", "4e", 0.4473, 0.2197, 0.3066]}, "method": {"name": "HSE06 supercell at one k-point, with the atoms held where r²SCAN left them after a search in PBEsol, and corrected for its size", "program": "VASP 6.6.1, with our DFT code for the band gap and the permittivities, and pydefect 0.10.1 for the correction", "known_error": "Twenty donors' levels were 0.13 eV from measured ones on average, but the eight deeper than 0.1 eV were 0.3 off and the worst 1.2."}, "notes": ["Only the nearest neighbours are listed, so longer bonds may be left out.", "The remaining notes are on the crystal's structure and ground state.", "In an intermetallic compound, boride, carbide or silicide of a transition metal, the gap in r²SCAN can be too wide as well as too narrow."], "caution": "Some of these results are doubtful; see the notes after them.", "structure": {"cell": {"a": 6.427, "b": 14.223, "c": 11.563, "beta": 116.51}, "sites": [["Ir", "4e", 0.0491, 0.2475, 0.2557], ["Ir", "4e", 0.0801, 0.5432, 0.2725], ["Ir", "4e", 0.2332, 0.6642, 0.9941], ["Ir", "4e", 0.236, 0.6662, 0.6329], ["Ir", "4e", 0.4283, 0.0983, 0.1111], ["Ir", "4e", 0.4324, 0.0933, 0.6033], ["Si", "4e", 0.0482, 0.1495, 0.0912], ["Si", "4e", 0.0732, 0.1573, 0.4316], ["Si", "4e", 0.1339, 0.1094, 0.6716], ["Si", "4e", 0.1387, 0.1133, 0.8912], ["Si", "4e", 0.2569, 0.5105, 0.924], ["Si", "4e", 0.2587, 0.5123, 0.7052], ["Si", "4e", 0.328, 0.5566, 0.165], ["Si", "4e", 0.3507, 0.5627, 0.5086], ["Si", "4e", 0.3827, 0.7482, 0.8562], ["Si", "4e", 0.4473, 0.2197, 0.3066]], "relaxed_in": "r²SCAN", "starting_structure": "a calculated one from the Materials Project"}, "values": {"host_band_gap_eV": 1.5, "stable_charges": [1, 0], "transition_levels": [{"charges": "+1/0", "above_valence_band_eV": null, "below_conduction_band_eV": null}]}, "ground_state": {"method": "r²SCAN", "program": "our DFT code", "energy_above_hull_meV_per_atom": 0, "magnetic_order": "none"}, "notes_on_the_results": {"notes": ["Charges from +1 to −1 were calculated, in a supercell of 128 atoms whose images lie 11.6 Å apart. There, at one mean-value k-point, away from Γ, VASP relaxed eleven defect structures with PBEsol, and then, with r²SCAN, the best at each charge that the defect held. A relaxation stops, often at its first step in the second functional, once it is predicted to gain under 4 meV more in the first or 8 meV in the second, and that gain is counted. One that runs out of steps may have up to 50 meV left. The size correction (after Kumagai and Oba) uses a static permittivity of 29 to 33 by axis. Of three sites it is on the one that is lowest at a charge of +1, by 0.77 and 1.46 eV in PBEsol. Its other charges were started only there, and on another site its levels may differ. Of the ten sites that Si has, only three were calculated.", "VASP then ran HSE06 on two of the defect's structures and on the perfect cell, with the atoms held. Those are the states that were stable in r²SCAN or might become so, and the hybrid hasn't tested any other charge. The valence-band top is the perfect cell's highest level, moved by r²SCAN's step from its k-point to the true top, and the gap of 1.5 eV is HSE06's by our DFT code. These values leave out spin–orbit coupling, which narrows the ground state's gap by 0.06 eV.", "A carrier is widely spread in the hybrid. In so small a cell its exchange with itself and the size correction then make its level too deep, so that isn't settled.", "As the Fermi level rises through the gap, the defect's charge goes from +1 to 0. (+1/0) isn't settled, and came out 1.32 eV above the valence-band top and 0.18 eV below the conduction-band bottom. No negative state was found to be stable in the gap.", "Counting from the valence-band top, the study from r²SCAN's energies, in the same gap, has (+1/0) not settled.", "At a charge of +1, it has 4 Ir at 2.50 to 2.82 Å and 3 Si at 2.73 to 2.91 Å, where Si had 4 Ir at 2.39 to 2.80 Å and 3 Si at 2.60 to 2.84 Å. At a charge of 0, with one unpaired electron and 39% of the atoms' spin on two Ir, one Sb and one Si, it has 4 Ir at 2.51 to 2.85 Å and 3 Si at 2.71 to 2.91 Å, where Si had 4 Ir at 2.39 to 2.80 Å and 3 Si at 2.60 to 2.84 Å.", "At a charge of 0 a carrier has a wide orbital, which in so small a cell gains up to 0.07 eV too much by exchange with itself, so it may be bound that much less. At a charge of 0 the structure wasn't relaxed in the hybrid, and may spread the electron too far in so polar a crystal, so its level may be deeper."]}, "run_times": {"this_property": ["Our DFT code, r²SCAN single point (64 atoms, 12 k-points): 14 s on 16 vCPUs (AMD EPYC).", "Our DFT code, HSE06 single point with band energies (64 atoms, 6 k-points, bands at 3 k-points): 5.0 min on 32 vCPUs (AMD EPYC).", "Our DFT code, r²SCAN single point with band energies (64 atoms, 24 k-points, bands at 4 k-points): 25 s on 16 vCPUs (AMD EPYC).", "Our DFT code, r²SCAN DFPT Γ-point phonons, permittivity and Born charges with their ground state (64 atoms, 36 k-points, further k-points of its own for the field's response): 37 min on 16 vCPUs (AMD EPYC).", "pydefect, finite-size charge corrections, 11 runs: 2 to 3 s each on 4 vCPUs, summing to 25 s.", "Its runs, timed or not, include those on the perfect crystal, and the semilocal search for the defect's structures."]}}